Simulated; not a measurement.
{"guest": "B", "face": "Ti(0001)", "about": "B on the face and between the atoms under it. That bears on whether it gathers at the face of a growing film of Ti, or is buried in it.", "coverage": "1 B atom in the cell, or 1.9 on each nm²", "method": "Plane-wave PAW DFT in VASP 6.6.1, with its usual datasets at 450 eV. rev-vdW-DF2 made the structures, from the proposals of the learned potential PET-MAD. RPBE, BEEF-vdW and r²SCAN+rVV10 are single points on those, with all lengths scaled to each one's own lattice. The face is an ideal one, in a small cell with no other defect, and energies are electronic unless they say otherwise. The slab is Ti42, 11.5 Å thick with its lowest 14 atoms held, in a cell of 0.51 nm² by 25 Å. Its k-mesh is 3×3 for structures and 5×5 for energies, which are extrapolated from a Gaussian smearing of 0.2 eV, and have a dipole correction. The slab's runs have no spin, and each state was tested for a magnet from one start in rev-vdW-DF2. Against rev-vdW-DF2's, lengths are +1.8% in RPBE, +0.7% in BEEF-vdW, +0.6% in r²SCAN+rVV10. A depth is measured from the surface that a ball of radius 4 Å traces as it rolls over the film's nuclei. An atom is on the face where that is negative, shallow down to 2.15 Å, and deep from there to 4.3 Å.", "search": "PET-MAD relaxed 68 starts of the atom, on the face and under it, and found 7 minima that leave the other atoms on their sites. DFT relaxed the lowest few of each zone, and also started in up to three shallow holes where PET-MAD has no minimum. A zone's state is the lowest that ended there. Any structure in which whole planes of the film had slid was set aside, even if lower, since these values are for the unfaulted film. PET-MAD then tried 8 bands between near minima, and 48 pushes of the atom. A top is the highest saddle that DFT converged on the lowest route that was found between two states, and was followed down on both sides. A route may begin at any site on the face whose depth is less than −0.8 Å, since moves along the face are taken to be easier. A lower state or route may exist, and a hop this near the face needn't have the bulk's barrier. Last, as a test, each buried state with a film atom over 0.6 Å off its clean site was shaken at random, by about 0.08 Å an atom, and relaxed again. One such shake can miss an unstable state.", "known_errors": ["Our check against measurements, mostly quoted ones, had only lone atoms in pure metals, with no halogen and only two on a lattice site. It added the interstitials' zero-point energies. For the deepest H's energy against the enthalpy of solution in the bulk, in 14 cases (H), rev-vdW-DF2 was off by a mean 0.11 eV (24% of their mean size), and by 21% in the changes between them, which met our mark. The first figure is 42% in RPBE, 52% in BEEF-vdW and 23% in r²SCAN+rVV10. For the face's state against the deepest, beside the enthalpy of segregation, in 15 cases (C, S, Si and H), rev-vdW-DF2 was off by a mean 0.29 eV (23% of their mean size), and by 56% in the changes between them, which missed our mark. The first figure is 25% in RPBE, 25% in BEEF-vdW and 30% in r²SCAN+rVV10. Those on a lattice site were off by 0.70 eV (50%) and 0.75 eV (79%), against measurements that we had marked beforehand as weak.", "For the barriers against measured ones, most of which are of diffusion in the bulk and were set beside the inner hop's, in 15 cases (C, H, N and O), rev-vdW-DF2 was off by a mean 0.24 eV (18% of their mean size), and by 34% in the changes between them, which missed our mark. The first figure is 17% in RPBE, 19% in BEEF-vdW and 19% in r²SCAN+rVV10.", "In random samples, the differences between a case's states and tops moved by a mean 0.01 eV (1% of their mean size) and at most 0.10 eV, in 174 cases, with two more k-points each way in rev-vdW-DF2. Lone atoms' formation energies then moved by a mean 0.01 eV (1% of their mean size) and at most 0.14 eV, in 171 cases. The Bader charges' grid wasn't tested.", "Our DFT code, a second code with its own datasets, differed on the energies between states and tops by a mean 0.02 eV (1% of their mean size) and at most 0.14 eV, in 122 cases, and in r²SCAN+rVV10 by a mean 0.02 eV (1% of their mean size) and at most 0.15 eV, in 122 cases. It didn't repeat the formation energies.", "On lattice sites, a larger slab moved those differences in rev-vdW-DF2 by a mean 0.11 eV (13% of their mean size) and at most 0.53 eV, in 18 cases, and the formation energies by a mean 0.09 eV (5% of their mean size) and at most 0.59 eV, in 20 cases.", "Between the atoms, a larger slab moved those differences in rev-vdW-DF2 by a mean 0.08 eV (4% of their mean size) and at most 0.37 eV, in 9 cases, and the formation energies by a mean 0.05 eV (4% of their mean size) and at most 0.20 eV, in 9 cases.", "With three times the starts, on the same potential, 1 of 119 states and 1 of 15 tops were new or over 0.05 eV lower."], "states": {"on the face": {"formation_energy_eV": {"from": "BH3 less 3/2 H2, in the gas", "rev-vdW-DF2": -0.95, "RPBE": -0.58, "BEEF-vdW": -0.67, "r²SCAN+rVV10": -0.99, "range": "0.41 eV, 51% of their mean size", "signs": "agree"}, "in_rev-vdW-DF2": {"depth_Å": -0.01, "height_over_the_clean_face's_outermost_atoms_Å": -0.14, "nearest_neighbours_Å": {"Ti": [2.14, 2.23, 2.33, 2.38, 2.45, 2.49, 2.56]}, "bader_charge_e": -1.74, "largest_move_of_a_film_atom_Å": 1.38, "strain_energy_of_the_film_without_its_guests_on_the_structures_mesh_eV": 1.88, "wavenumbers_cm-1": "336 362 583", "it_and_its_neighbours_Å": "B 0.00 0.00 -0.14; Ti 1.20 1.51 0.80; Ti -0.23 -2.20 0.11; Ti -0.94 -0.62 -2.18; Ti -2.33 -0.31 0.26; Ti -1.29 2.08 -0.15; Ti 1.66 0.58 -1.89; Ti 2.37 -0.93 0.14"}}, "shallow": {"formation_energy_eV": {"from": "BH3 less 3/2 H2, in the gas", "rev-vdW-DF2": -1.63, "RPBE": -1.27, "BEEF-vdW": -1.37, "r²SCAN+rVV10": -1.65, "range": "0.38 eV, 26% of their mean size", "signs": "agree"}, "energy_over_that_on_the_face_eV": {"rev-vdW-DF2": -0.68, "RPBE": -0.69, "BEEF-vdW": -0.7, "r²SCAN+rVV10": -0.66, "range": "0.04 eV, 6% of their mean size", "signs": "agree"}, "in_rev-vdW-DF2": {"depth_Å": 0.97, "height_over_the_clean_face's_outermost_atoms_Å": -0.9, "nearest_neighbours_Å": {"Ti": [2.2, 2.22, 2.25, 2.26, 2.33, 2.39, 2.51, 2.52]}, "bader_charge_e": -1.88, "largest_move_of_a_film_atom_Å": 0.97, "strain_energy_of_the_film_without_its_guests_on_the_structures_mesh_eV": 1.51, "wavenumbers_cm-1": "429 512 553", "it_and_its_neighbours_Å": "B 0.00 0.00 -0.90; Ti 1.40 0.40 0.74; Ti -0.30 -1.47 -2.55; Ti 0.50 1.77 -2.19; Ti -1.76 -0.82 0.26; Ti -0.99 1.89 0.03; Ti 0.56 -2.19 -0.15; Ti 2.30 -0.32 -1.86; Ti -2.08 0.64 -2.17"}}, "deep": {"formation_energy_eV": {"from": "BH3 less 3/2 H2, in the gas", "rev-vdW-DF2": -1.53, "RPBE": -1.29, "BEEF-vdW": -1.3, "r²SCAN+rVV10": -1.61, "range": "0.32 eV, 22% of their mean size", "signs": "agree"}, "energy_over_that_on_the_face_eV": {"rev-vdW-DF2": -0.58, "RPBE": -0.72, "BEEF-vdW": -0.63, "r²SCAN+rVV10": -0.62, "range": "0.14 eV, 22% of their mean size", "signs": "agree"}, "in_rev-vdW-DF2": {"depth_Å": 3.08, "height_over_the_clean_face's_outermost_atoms_Å": -3.28, "nearest_neighbours_Å": {"Ti": [2.18, 2.18, 2.18, 2.19, 2.19, 2.2]}, "bader_charge_e": -1.81, "largest_move_of_a_film_atom_Å": 0.25, "strain_energy_of_the_film_without_its_guests_on_the_structures_mesh_eV": 0.36, "wavenumbers_cm-1": "498 502 579", "it_and_its_neighbours_Å": "B 0.00 0.00 -3.28; Ti 1.71 -0.33 -4.60; Ti -0.58 1.64 -4.59; Ti -1.14 -1.32 -4.59; Ti 0.57 -1.62 -1.92; Ti 1.11 1.31 -1.92; Ti -1.70 0.31 -1.93"}}}, "barriers": {"rates": "By transition-state theory for one atom, at kT/h over the highest in free energy of the top and the two states, with no tunnelling or count of equivalent paths. Only that atom vibrates, harmonically and as in rev-vdW-DF2, with modes under 50 cm⁻¹ raised to that. At a top it has the two modes across its own motion.", "°C": [200, 300, 400], "from the face to the shallow state": {"route": "PET-MAD had only a detour, so DFT searched from the straight line between the buried state and a near site on the face.", "inward": {"barrier_eV": {"rev-vdW-DF2": 0.02, "RPBE": 0.02, "BEEF-vdW": 0.02, "r²SCAN+rVV10": 0.02, "range": "0.00 eV, of values near zero"}, "rev-vdW-DF2_zero_point_change_to_the_top_eV": -0.02, "rev-vdW-DF2_prefactor_at_300_°C_per_s": "7.1e+12", "log10_rate_constant_per_s": {"rev-vdW-DF2": [12.9, 12.9, 12.9], "RPBE": [12.8, 12.9, 12.9], "BEEF-vdW": [12.9, 12.9, 12.9], "r²SCAN+rVV10": [12.9, 12.9, 12.9], "range": [0.1, 0.0, 0.0]}}, "outward": {"barrier_eV": {"rev-vdW-DF2": 0.69, "RPBE": 0.71, "BEEF-vdW": 0.71, "r²SCAN+rVV10": 0.68, "range": "0.03 eV, 4% of their mean size"}, "rev-vdW-DF2_zero_point_change_to_the_top_eV": -0.04, "rev-vdW-DF2_prefactor_at_300_°C_per_s": "9.8e+12", "log10_rate_constant_per_s": {"rev-vdW-DF2": [5.9, 7.2, 8.1], "RPBE": [5.7, 7.0, 7.9], "BEEF-vdW": [5.7, 7.0, 8.0], "r²SCAN+rVV10": [6.1, 7.3, 8.2], "range": [0.4, 0.3, 0.3]}}, "top_in_rev-vdW-DF2": {"depth_Å": 0.1, "height_over_the_clean_face's_outermost_atoms_Å": -0.23, "nearest_neighbours_Å": {"Ti": [2.14, 2.25, 2.31, 2.39, 2.46, 2.47]}, "bader_charge_e": -1.73, "largest_move_of_a_film_atom_Å": 1.38, "strain_energy_of_the_film_without_its_guests_on_the_structures_mesh_eV": 1.8, "wavenumbers_cm-1": "332 591", "it_and_its_neighbours_Å": "B 0.00 0.00 -0.23; Ti 1.22 1.42 0.80; Ti -0.17 -2.22 0.07; Ti -0.90 -0.75 -2.22; Ti -2.32 -0.37 0.23; Ti -1.31 2.08 -0.10; Ti 1.75 0.42 -1.92"}, "minima_on_its_two_sides_in_rev-vdW-DF2": {"outer": {"is": "on the face", "depth_Å": -0.02, "eV_against_the_top_on_the_structures_mesh": -0.01}, "inner": {"is": "shallow", "depth_Å": 0.97, "eV_against_the_top_on_the_structures_mesh": -0.72}}}, "from the shallow state to the deep state": {"route": "PET-MAD's route has 3 saddles, of which DFT tried the highest 1.", "inward": {"barrier_eV": {"rev-vdW-DF2": 1.16, "RPBE": 1.23, "BEEF-vdW": 1.21, "r²SCAN+rVV10": 1.29, "range": "0.13 eV, 11% of their mean size"}, "rev-vdW-DF2_zero_point_change_to_the_top_eV": -0.02, "rev-vdW-DF2_prefactor_at_300_°C_per_s": "7.7e+12", "log10_rate_constant_per_s": {"rev-vdW-DF2": [0.8, 2.9, 4.4], "RPBE": [0.0, 2.3, 3.9], "BEEF-vdW": [0.3, 2.5, 4.1], "r²SCAN+rVV10": [-0.6, 1.8, 3.4], "range": [1.4, 1.1, 1.0]}}, "outward": {"barrier_eV": {"rev-vdW-DF2": 1.06, "RPBE": 1.26, "BEEF-vdW": 1.14, "r²SCAN+rVV10": 1.25, "range": "0.20 eV, 17% of their mean size"}, "rev-vdW-DF2_zero_point_change_to_the_top_eV": -0.03, "rev-vdW-DF2_prefactor_at_300_°C_per_s": "8.4e+12", "log10_rate_constant_per_s": {"rev-vdW-DF2": [1.9, 3.8, 5.2], "RPBE": [-0.2, 2.1, 3.8], "BEEF-vdW": [1.1, 3.2, 4.7], "r²SCAN+rVV10": [-0.1, 2.2, 3.8], "range": [2.1, 1.7, 1.4]}}, "top_in_rev-vdW-DF2": {"depth_Å": 1.73, "height_over_the_clean_face's_outermost_atoms_Å": -2.12, "nearest_neighbours_Å": {"Ti": [2.15, 2.15, 2.23, 2.23, 2.32, 2.41]}, "bader_charge_e": -1.74, "largest_move_of_a_film_atom_Å": 0.79, "strain_energy_of_the_film_without_its_guests_on_the_structures_mesh_eV": 1.82, "wavenumbers_cm-1": "494 601", "it_and_its_neighbours_Å": "B 0.00 0.00 -2.12; Ti 0.67 2.03 -2.33; Ti -0.53 -2.08 -2.16; Ti -2.18 0.43 -2.29; Ti 0.86 -0.15 -0.07; Ti 2.27 -0.49 -2.15; Ti 0.86 -0.20 -4.36"}, "minima_on_its_two_sides_in_rev-vdW-DF2": {"outer": {"is": "shallow", "depth_Å": 0.98, "eV_against_the_top_on_the_structures_mesh": -1.15}, "inner": {"is": "deep", "depth_Å": 2.51, "eV_against_the_top_on_the_structures_mesh": -0.75}}}}, "doubts": ["Some of these results are doubtful; see the notes after them."], "notes_on_the_results": {"doubts": ["The clean slab is 0.02 eV lower with spin in rev-vdW-DF2, with a moment of 5.1 μB. Every method's energy includes that gain, and the structure wasn't relaxed with it.", "The state on the face has one of the film's atoms 1.4 Å off its site, so its energy includes that rearrangement.", "The shallow state has a whole plane of the film shifted sideways by 0.3 Å, so its energy may depend on the slab's size."]}, "run_times": ["rev-vdW-DF2 single points on a crystal at several volumes in VASP (2 atoms): 539 s on 16 vCPUs (AMD EPYC).", "RPBE single points on a crystal at several volumes in VASP (2 atoms): 63 s on 16 vCPUs (AMD EPYC).", "BEEF-vdW single points on a crystal at several volumes in VASP (2 atoms): 542 s on 16 vCPUs (AMD EPYC).", "r²SCAN+rVV10 single points on a crystal at several volumes in VASP (2 atoms): 160 s on 16 vCPUs (AMD EPYC).", "a search with the learned potential PET-MAD, 8 runs (42 to 43 atoms): 16 to 522 s each on 16 vCPUs (AMD EPYC, Intel Xeon).", "rev-vdW-DF2 relaxation of a slab in VASP, with the learned potential PET-MAD choosing the steps, 14 runs (42 to 43 atoms): 1,263 to 11,285 s each on 16 vCPUs (AMD EPYC, Intel Xeon).", "rev-vdW-DF2 single point on a slab in VASP, with Bader's charges by critic2, 9 runs (42 to 43 atoms): 1,696 to 7,774 s each on 16 vCPUs (AMD EPYC, Intel Xeon).", "RPBE, BEEF-vdW and r²SCAN+rVV10 single points on a slab in VASP, 9 runs (42 to 43 atoms): 3,687 to 7,223 s each on 16 vCPUs (AMD EPYC, Intel Xeon).", "rev-vdW-DF2 test for spin in VASP (42 atoms): 10,992 s on 16 vCPUs (AMD EPYC).", "rev-vdW-DF2 test for spin, force constants of a guest, and single point without it in VASP, 8 runs (43 atoms): 7,782 to 14,540 s each on 16 vCPUs (AMD EPYC, Intel Xeon).", "rev-vdW-DF2 search for a saddle in VASP, with the learned potential PET-MAD choosing the steps, 5 runs (43 atoms): 2,472 to 5,457 s each on 16 vCPUs (AMD EPYC).", "rev-vdW-DF2 relaxations from a saddle's two sides in VASP, with the learned potential PET-MAD choosing the steps, 4 runs (43 atoms): 3,614 to 9,113 s each on 16 vCPUs (AMD EPYC).", "rev-vdW-DF2 band between two minima in VASP, with the learned potential PET-MAD choosing the steps, 3 runs (43 atoms): 5,174 to 26,232 s each on 32 vCPUs (AMD EPYC, Intel Xeon).", "rev-vdW-DF2 relaxation of a molecule, and its single points in four functionals, in VASP, 2 runs (2 to 4 atoms): 132 to 462 s each on 16 vCPUs (AMD EPYC)."]}